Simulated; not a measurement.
{"formula": "BaRhAg2In4", "space_group": "R-3m", "property": "orbital make-up of the electronic states", "method": {"name": "r²SCAN, with Löwdin's projections of the states", "program": "our DFT code", "known_error": "In our tests on 61 crystals, our DFT code and VASP agreed within 0.05 eV on a centre and 1 point on a share nine times in ten, but another choice of orbitals often changes a share by 10 to 60% of itself, and typically moves a centre by 0.1 eV, or by 0.3 for an early metal's d and 0.7 for a metal's p."}, "notes": ["Our DFT code projects the states on free atoms' orbitals, made orthogonal by Löwdin's method, and our own script averages over energy, so counts and shares are approximate.", "A shell's centre is the mean energy of the middle 80% of its filled states, over all its element's atoms, and its marks are the means around their 10% and 90% points. Its count includes its share of the bonds, so a formally empty shell has one too.", "Energies are from the Fermi level, and states are counted down to −12 eV, or −17 for Ba 5p, In 5s and In 5p. A shell may have gaps between its marks, so its centre is a mean and needn't be a level. Weight in a distant band can pull a mark far out, and the centre too.", "Densities of states are of both spins, and are converged to about 5%, except beside narrow peaks and in dips. Those at the Fermi level are averaged over about 0.1 eV, so beside a steep edge they take in its tail.", "The rest of the states lies in shells that aren't named, such as most elements' outer s, or in no orbital, as between the atoms. Most metals' empty p shells aren't projected on, so their neighbours' counts and shares take in part of that weight.", "The empty d shell of Ba is projected on for the shares, and not for the counts.", "The d shell of Ba is wide enough to take in part of the neighbours' states, so its weight at the Fermi level can be too high.", "These states are calculated without spin–orbit coupling, which would split Ba 5p and In 5p."], "structure": {"cell": {"a": 4.648, "c": 31.235}, "sites": [["Ba", "3a", 0, 0, 0], ["Rh", "3b", 0, 0, 0.5], ["Ag", "6c", 0, 0, 0.2325], ["In", "6c", 0, 0, 0.1378], ["In", "6c", 0, 0, 0.4088]], "relaxed_in": "r²SCAN", "starting_structure": "a calculated one from the Alexandria database"}, "values": {"filled_shells": {"Ba 5p": {"electrons_per_atom": 5.9, "centre_eV": -14.04, "lower_mark_eV": -14.3, "upper_mark_eV": -13.9}, "Rh 4d": {"electrons_per_atom": 8.6, "centre_eV": -2.12, "lower_mark_eV": -4.0, "upper_mark_eV": -0.9}, "Ag 4d": {"electrons_per_atom": 9.7, "centre_eV": -5.35, "lower_mark_eV": -6.2, "upper_mark_eV": -4.4}, "In 5s": {"electrons_per_atom": 1.3, "centre_eV": -5.61, "lower_mark_eV": -8.3, "upper_mark_eV": -1.5}, "In 5p": {"electrons_per_atom": 2.3, "centre_eV": -2.94, "lower_mark_eV": -7.2, "upper_mark_eV": -0.5}}, "states_at_the_fermi_level_per_eV_per_atom": 0.35, "mean_states_per_eV_per_atom_in_ranges_from_the_fermi_level": {"−1.5 to 0 eV": 0.52, "−0.3 to 0 eV": 0.37, "0 to 0.3 eV": 0.36, "0 to 1.5 eV": 0.35}, "shares_at_the_fermi_level_percent": {"In 5p": 51, "Rh 4d": 18, "Ba 5d": 12, "In 5s": 7, "Ag 4d": 4, "the rest": 7}, "states_at_the_fermi_level_per_eV_per_atom_of_its_element": {"Ba 5d": 0.34, "Rh 4d": 0.51, "Ag 4d": 0.053, "In 5s": 0.047, "In 5p": 0.36}}, "ground_state": {"method": "r²SCAN", "program": "our DFT code", "energy_above_hull_meV_per_atom": 96, "magnetic_order": "none"}, "notes_on_the_results": {"notes": ["Within 1.5 eV of the Fermi level the density of states, per eV and atom and averaged over about 0.1 eV, is highest (0.72) at −1.20 eV. It stays above half of that from −2.93 to −0.12 eV, which reaches beyond those 1.5 eV. Within 1.5 eV of the Fermi level it is lowest (0.25) at +1.45 eV."]}, "run_times": {"this_property": ["Our DFT code, r²SCAN single point with density of states, 2 runs (8 atoms, 9×9×9 k-mesh, 17×17×17 k-mesh for the density of states): 52 to 57 s each on 16 vCPUs (Intel Xeon).", "Of these, the runs added for the analysis of the shells (methods run: r²SCAN) used 15 vCPU-minutes.", "Of these, the runs added for the analysis of the Fermi level (methods run: r²SCAN) used 14 vCPU-minutes.", "A calculation may also rest on runs that weren't added for it."]}}